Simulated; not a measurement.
{"formula": "Pb2Cu2Br7", "space_group": "C2/m", "property": "relaxed structure and formation energy", "method": {"name": "r²SCAN+rVV10", "program": "dft", "known_error": "On compounds with a large volume per atom in our tests, it missed measured formation enthalpies by 0.06 eV per atom and volumes by 1.7% on average. Its competing phases and elements may have used any of our builds. Put on one zero, their energies agreed within 0.13 meV per atom in nine of ten, but about one magnetic run in fifty ended in another state."}, "notes": ["The values with spin–orbit coupling rest on a further run, with no atom moved and the spins started along c. All the others leave it out. In our tests on four compounds of Pb, formation energies lay 0.12 eV per atom below measured enthalpies on average without the coupling, and 0.03 below with it.", "The hull is built from a list of measured and predicted phases of these elements, in the same method. Most of those were relaxed by a learned potential and then loosely by DFT, which in a few left the potential's cell as it was.", "In our tests the cohesive energies of 22 transition metals missed by 0.4 eV per atom on average, and a compound carries its elements' errors in proportion.", "Without spin–orbit coupling, which lowers free atoms of Tl, Pb, Bi and Po, the cohesive energy is too high.", "A label such as Br1 counts that element's sites, in the structure's order.", "The formation energy is relative to fcc Pb, fcc Cu and solid Br₂.", "Our list of phases has no other structure of this formula, so none was compared.", "r²SCAN binds monovalent Cu in halides too weakly against divalent Cu and the metal, by 0.3 to 0.5 eV for each Cu atom in our tests against measurement. So it makes the real CuCl, CuBr and CuI unstable, and halides with less Cu too stable.", "Its gap is called direct or indirect in the zone of the magnetic cell, which is twice as large as the crystal's primitive cell and folds its bands.", "Without a U, the gap in r²SCAN+rVV10 of a compound with moments on an open d shell can be several times too narrow.", "r²SCAN+rVV10 can choose the wrong magnetic order, or give one to a crystal that really has none."], "caution": "Some of these results are doubtful; see the notes after them.", "structure": {"cell": {"a": 9.346, "b": 11.298, "c": 6.807, "beta": 98.54}, "sites": [["Pb", "4g", 0, 0.2903, 0], ["Cu", "4i", 0.2443, 0, 0.4325], ["Br", "2c", 0, 0, 0.5], ["Br", "4i", 0.6248, 0, 0.2301], ["Br", "8j", 0.2288, 0.3179, 0.7367]], "relaxed_in": "r²SCAN+rVV10", "before_relaxation": {"source": "a calculated one from the Alexandria database", "space_group": "C2/m", "cell": {"a": 8.509, "b": 12.659, "c": 9.369, "beta": 103.11}, "sites": [["Pb", "4g", 0, 0.3166, 0], ["Cu", "4i", 0.2078, 0, 0.7196], ["Br", "2c", 0, 0, 0.5], ["Br", "4i", 0.4934, 0, 0.2133], ["Br", "8j", 0.1599, 0.1789, 0.8036]]}}, "values": {"formation_energy_eV_per_atom": -0.668, "energy_above_hull_meV_per_atom": 94, "cohesive_energy_eV_per_atom": 2.93, "band_gap_eV": 0.31, "gap_is_direct": false, "least_direct_gap_eV": 0.37, "density_g_per_cm3": 5.14, "volume_Å3_per_atom": 32.31, "magnetic_order": "antiferromagnetic", "kind_of_order_is_decided_in_this_method": true, "net_moment_μB_per_formula_unit": 0.0, "formation_energy_with_spin_orbit_eV_per_atom": -0.617, "band_gap_with_spin_orbit_eV": 0.27, "dimensions_of_bonding": 3, "is_polar": false, "nearest_neighbours_Å": {"Cu–Br": 2.39, "Pb–Br": 2.98}, "neighbours": {"Pb": "6 Br (2 at 2.98, 2 at 3.00 and 2 at 3.13 Å)", "Cu": "4 Br (3 at 2.39 and 1 at 2.44 Å) [CuBr₄ tetrahedron, angles 100 to 119°]", "Br1": "2 Cu at 2.39 Å (180° apart)", "Br2": "1 Cu at 2.44 Å and 2 Pb at 2.98 Å", "Br3": "1 Cu at 2.39 Å and 2 Pb at 3.00 and 3.13 Å"}, "lowest_mixture_of_other_formulas": [{"formula": "PbBr2", "space_group": "Pnma", "share_of_atoms": 0.545, "formation_energy_eV_per_atom": -1.055, "structure_is_from": "the Materials Project"}, {"formula": "Cu3Br4", "space_group": "P-43m", "share_of_atoms": 0.318, "formation_energy_eV_per_atom": -0.405, "structure_is_from": "OQMD"}, {"formula": "CuBr2", "space_group": "C2/m", "share_of_atoms": 0.136, "formation_energy_eV_per_atom": -0.422, "structure_is_from": "the Materials Project"}], "energy_above_that_mixture_meV_per_atom": 94}, "notes_on_the_results": {"notes": ["DFT reaches this structure both by itself and after a learned potential has taken the relaxation's first steps. No distortion of lower symmetry was looked for, except any that an order of spins or orbitals brings, so the crystal may be unstable against one.", "The crystal's relaxation moved far from the starting structure.", "Through its 6 Br, Pb shares edges with 3 Pb, and corners with 6 Cu. Through its 4 Br, Cu shares corners with 6 Pb and 1 Cu (Cu–Br–Cu 180°).", "Spin–orbit coupling changes the gap by at most a third, and on average narrows the direct gaps by under a third of the least one, so the bands are taken not to be inverted by it."]}, "run_times": {"relaxation_and_ground_state": ["The learned potential PET-MAD, first guess at the structure, which DFT may not use (11 atoms): 19 s on 4 vCPUs (AMD EPYC).", "r²SCAN+rVV10 single point, 5 runs (11 atoms): from 20 s (36 k-points, light settings) to 38 s (3×3×3 k-mesh, spin-polarised) on 4 vCPUs (Intel Xeon), summing to 2.5 min.", "r²SCAN+rVV10 single point, 24 runs (spin-polarised): from 7 s (11 atoms, 48 k-points, light settings) to 44 s (22 atoms, 24 k-points, light settings) on 16 vCPUs (Intel Xeon), summing to 6.1 min.", "r²SCAN+rVV10 relaxation, 8 runs (spin-polarised): from 8 s (11 atoms, 24 k-points, 2 steps) to 2.6 min (22 atoms, 4×4×4 k-mesh, 7 steps) on 16 vCPUs (Intel Xeon), summing to 7.4 min.", "r²SCAN+rVV10 single point (11 atoms, 36 k-points, spin-polarised, light settings): 6.0 min on 4 vCPUs (Intel Xeon).", "r²SCAN+rVV10 single point with band energies, 4 runs (22 atoms, spin-polarised): from 25 s (24 k-points, bands at 11 k-points) to 1.9 min (4×4×4 k-mesh, bands at 89 k-points) on 16 vCPUs (Intel Xeon), summing to 3.9 min.", "r²SCAN+rVV10+SOC single point with band energies, 2 runs (22 atoms, 24 k-points): 59 s (with a search for the band edges over many further k-points) and 2.0 min (bands at 11 k-points) on 16 vCPUs (Intel Xeon).", "Together these used 6.0 vCPU-hours."]}}